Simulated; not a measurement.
{"formula": "Mg4Ir2InGe", "space_group": "P-6m2", "property": "orbital make-up of the electronic states", "method": {"name": "r²SCAN, with Löwdin's projections of the states", "program": "our DFT code", "known_error": "In our tests on 61 crystals, our DFT code and VASP agreed within 0.05 eV on a centre and 1 point on a share nine times in ten, but another choice of orbitals often changes a share by 10 to 60% of itself, and typically moves a centre by 0.1 eV, or by 0.3 for an early metal's d and 0.7 for a metal's p."}, "notes": ["Our DFT code projects the states on free atoms' orbitals, made orthogonal by Löwdin's method, and our own script averages over energy, so counts and shares are approximate.", "A shell's centre is the mean energy of the middle 80% of its filled states, over all its element's atoms, and its marks are the means around their 10% and 90% points. Its count includes its share of the bonds, so a formally empty shell has one too.", "Energies are from the Fermi level, and states are counted down to −12 eV, or −17 for In 5s, In 5p, Ge 4s and Ge 4p. A shell may have gaps between its marks, so its centre is a mean and needn't be a level. Weight in a distant band can pull a mark far out, and the centre too.", "Densities of states are of both spins, and are converged to about 5%, except beside narrow peaks and in dips. Those at the Fermi level are averaged over about 0.1 eV, so beside a steep edge they take in its tail.", "The rest of the states lies in shells that aren't named, such as most elements' outer s, or in no orbital, as between the atoms. Most metals' empty p shells aren't projected on, so their neighbours' counts and shares take in part of that weight.", "These states are calculated without spin–orbit coupling, which would split In 5p and Ir 5d."], "structure": {"cell": {"a": 4.454, "c": 8.52}, "sites": [["Mg", "2g", 0, 0, 0.3311], ["Mg", "2h", "1/3", "2/3", 0.1714], ["Ir", "1a", 0, 0, 0], ["Ir", "1d", "1/3", "2/3", 0.5], ["In", "1e", "2/3", "1/3", 0], ["Ge", "1f", "2/3", "1/3", 0.5]], "relaxed_in": "r²SCAN", "starting_structure": "a calculated one from the Open Quantum Materials Database"}, "values": {"filled_shells": {"Ir 5d": {"electrons_per_atom": 8.5, "centre_eV": -2.51, "lower_mark_eV": -4.1, "upper_mark_eV": -1.1}, "In 5s": {"electrons_per_atom": 1.4, "centre_eV": -6.18, "lower_mark_eV": -8.2, "upper_mark_eV": -2.3}, "In 5p": {"electrons_per_atom": 2.8, "centre_eV": -3.1, "lower_mark_eV": -5.7, "upper_mark_eV": -0.3}, "Ge 4s": {"electrons_per_atom": 1.6, "centre_eV": -9.03, "lower_mark_eV": -10.2, "upper_mark_eV": -3.8}, "Ge 4p": {"electrons_per_atom": 3.4, "centre_eV": -3.48, "lower_mark_eV": -5.8, "upper_mark_eV": -0.6}}, "states_at_the_fermi_level_per_eV_per_atom": 0.57, "mean_states_per_eV_per_atom_in_ranges_from_the_fermi_level": {"−1.5 to 0 eV": 0.48, "−0.3 to 0 eV": 0.52, "0 to 0.3 eV": 0.47, "0 to 1.5 eV": 0.24}, "shares_at_the_fermi_level_percent": {"Ir 5d": 29, "In 5p": 19, "Ge 4p": 16, "In 5s": 1, "Ge 4s": 1, "the rest": 33}, "states_at_the_fermi_level_per_eV_per_atom_of_its_element": {"Ir 5d": 0.67, "In 5s": 0.068, "In 5p": 0.87, "Ge 4s": 0.057, "Ge 4p": 0.75}}, "ground_state": {"method": "r²SCAN", "program": "our DFT code", "energy_above_hull_meV_per_atom": 58, "magnetic_order": "none"}, "notes_on_the_results": {"notes": ["Within 1.5 eV of the Fermi level the density of states, per eV and atom and averaged over about 0.1 eV, is highest (0.57) at the Fermi level. Within 1.5 eV of the Fermi level it is lowest (0.16) at +0.95 eV."]}, "run_times": {"this_property": ["Our DFT code, r²SCAN single point with density of states (8 atoms, 324 k-points, 2,312-point k-mesh for the density of states): 52 s on 4 vCPUs (AMD EPYC)."]}}